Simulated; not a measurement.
{"formula": "RaGdCuO2(BO3)", "space_group": "P4bm", "property": "electric field gradients and quadrupole couplings", "method": {"name": "r²SCAN+U (U = 3 eV on Cu)", "program": "dft", "known_error": "In our tests on 74 crystals, none a known magnet or with a U, 83 quadrupole couplings lay typically 10% from the measured ones, but small ones can be far off, and in four salts with nearly degenerate d orbitals Fe's Mössbauer splittings were mostly 1.6 to 3 times too large."}, "notes": ["The gradients are for atoms at rest. Vzz is the tensor's principal value of largest size. A coupling is the size of eQVzz/h, for the isotope's tabulated quadrupole moment Q (Stone, IAEA, INDC(NDS)-0833, 2021). A site's number counts its element's sites in the structure's order.", "Spin–orbit coupling is left out, which can move the gradients at and beside Gd. In our tests it moved some heavy elements' by next to nothing, and Bi's in Bi₂Se₃ by over half.", "The gradient at Gd is less sure than the known error says: in our tests on three metals, Gd's was 0.4 to 1.6 times the measured one.", "We haven't compared a gradient at Ra with measurement, so the known error doesn't cover it.", "The gradients are those of the magnetic state, whose order, uneven filling of the orbitals or slight distortion can give a site a gradient or an asymmetry that the structure's symmetry forbids. Where it makes a site's atoms differ, the largest is given. An NQR line leaves out the hyperfine field of that order, which would split it.", "The remaining notes are on the crystal's structure and ground state.", "Nearly all the compounds of Ra from which the hull is built are copies of like elements' compounds, so a missing competing phase is likelier than usual.", "In our tests on ten oxides and oxychlorides of divalent Cu, the gap in r²SCAN with a U missed measured ones by 0.4 eV on average, and was from 1.0 too narrow to 0.4 too wide.", "r²SCAN+U can choose the wrong magnetic order, or give one to a crystal that really has none."], "caution": "The crystal's structure or ground state is in some doubt; see the notes after the results.", "values": {"sites": {"Ra": {"Vzz_1e21_V_per_m2": 18.0, "asymmetry": 0.0}, "Gd": {"Vzz_1e21_V_per_m2": 5.5, "asymmetry": 0.01, "isotope": "155Gd", "quadrupole_coupling_size_MHz": 169, "highest_NQR_line_MHz": 84.5}, "Cu": {"Vzz_1e21_V_per_m2": -7.93, "asymmetry": 0.19, "Vzz_axis": "along c", "isotope": "63Cu", "quadrupole_coupling_size_MHz": 42.2, "highest_NQR_line_MHz": 21.2}, "B": {"Vzz_1e21_V_per_m2": 2.79, "asymmetry": 0.02, "isotope": "11B", "quadrupole_coupling_size_MHz": 2.74, "highest_NQR_line_MHz": 1.37}, "O1": {"Vzz_1e21_V_per_m2": -6.39, "asymmetry": 0.7, "isotope": "17O", "quadrupole_coupling_size_MHz": 3.95, "highest_NQR_line_MHz": 1.1}, "O2": {"Vzz_1e21_V_per_m2": -5.27, "asymmetry": 0.69, "isotope": "17O", "quadrupole_coupling_size_MHz": 3.26, "highest_NQR_line_MHz": 0.908}, "O3": {"Vzz_1e21_V_per_m2": 9.84, "asymmetry": 0.22, "isotope": "17O", "quadrupole_coupling_size_MHz": 6.09, "highest_NQR_line_MHz": 1.81}}}, "structure": {"cell": {"a": 5.514, "c": 7.594}, "sites": [["Ra", "2a", 0, 0, 0], ["Gd", "2a", 0, 0, 0.4944], ["Cu", "2b", 0.5, 0, 0.2861], ["B", "2b", 0.5, 0, 0.7473], ["O", "2b", 0.5, 0, 0.9296], ["O", "4c", 0.1554, 0.6554, 0.6596], ["O", "4c", 0.2531, 0.7531, 0.2993]], "relaxed_in": "r²SCAN+U (U = 3 eV on Cu)", "starting_structure": "a guess, made by putting other elements into another crystal's structure, with its cell estimated from like compounds, by learned potentials and a fit to DFT's volumes"}, "ground_state": {"method": "r²SCAN+U", "program": "dft", "energy_above_hull_meV_per_atom": 0, "magnetic_order": "antiferromagnetic", "kind_of_order_is_decided_in_this_method": false}, "notes_on_the_results": {"notes": ["By Löwdin's projections, Cu's d orbitals hold 9.33 electrons, and dxy + dx²−y² − (dxz + dyz)/2 − dz² is −0.56, with z along the axis of Vzz. These counts move charge from anions to cations, so they compare only between sites with like neighbours, and to about 0.03 electron. A positive imbalance makes Vzz more positive, but uneven p orbitals, which aren't counted, often outweigh it.", "The remaining notes are on the crystal's structure and ground state.", "One compound that might be among its lowest competing phases, Ra₂GdCu₃O₇ (structure by analogy, space group Pmmm, with 13 atoms in its primitive cell), went uncalculated, so the energy above the hull may be too low.", "The magnetic order is undecided, since the lowest states are too close to rank with confidence.", "The electrons with a U may settle in several states, and this is the lowest that a search found in this cell."]}, "run_times": {"this_property": ["r²SCAN+U single point with electric field gradients (18 atoms, 245 k-points, spin-polarised): 84 s on 16 vCPUs (Intel Xeon).", "r²SCAN+U single point (18 atoms, 245 k-points, spin-polarised): 3.3 min on 16 vCPUs (Intel Xeon).", "Together these used 75 vCPU-minutes."]}}